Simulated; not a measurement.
{"formula": "C6H9N2O5P", "space_group": "Cc", "property": "band gap", "method": {"name": "HSE06, without phonons or spin–orbit coupling, but for the values that name the coupling", "program": "dft", "known_error": "In our tests on crystals of molecules or rare-gas atoms, HSE06's gap was 2 to 4.6 eV narrower than our G₀W₀'s and 3.8 narrower than one measured band gap, though 0.3 above one edge of absorption."}, "notes": ["HSE06's band edges were sought on its k-mesh, at points where the ground state's bands lie at or near their edges, and where its own levels pointed to a narrower gap. So a place that symmetry doesn't fix is usually taken from those bands, and is only rough.", "Coordinates of k are in the reciprocal axes of the conventional cell."], "values": {"band_gap_eV": 4.55, "gap_type": "indirect", "valence_top_at": "near k = (0.4, 0, 0)", "conduction_bottom_at": "zone-boundary point k = (0, 1, 0)", "least_direct_gap_eV": 4.59, "least_direct_gap_at": "Γ", "band_gap_with_spin_orbit_eV": 4.55}, "structure": {"cell": {"a": 4.767, "b": 23.509, "c": 8.057, "beta": 106.55}, "sites": [["C", "4a", 0, 0.0953, 0], ["C", "4a", 0.0626, 0.179, 0.7739], ["C", "4a", 0.1705, 0.125, 0.7673], ["C", "4a", 0.2969, 0.2505, 0.408], ["C", "4a", 0.384, 0.3514, 0.5107], ["C", "4a", 0.4204, 0.3088, 0.3986], ["H", "4a", 0.0851, 0.2104, 0.6806], ["H", "4a", 0.1017, 0.4809, 0.1665], ["H", "4a", 0.1714, 0.2867, 0.8851], ["H", "4a", 0.2762, 0.1114, 0.6714], ["H", "4a", 0.2308, 0.0457, 0.8645], ["H", "4a", 0.2693, 0.3436, 0.6067], ["H", "4a", 0.3893, 0.1662, 0.3952], ["H", "4a", 0.4608, 0.4151, 0.8721], ["H", "4a", 0.4835, 0.4401, 0.5826], ["P", "4a", 0.0277, 0.4472, 0.9038], ["O", "4a", 0.0523, 0.2458, 0.4315], ["O", "4a", 0.2199, 0.4668, 0.0882], ["O", "4a", 0.2378, 0.411, 0.8285], ["O", "4a", 0.2833, 0.0916, 0.4198], ["O", "4a", 0.4195, 0.0012, 0.2895], ["N", "4a", 0.1409, 0.0855, 0.8808], ["N", "4a", 0.462, 0.2069, 0.388]], "relaxed_in": "r²SCAN+rVV10", "starting_structure": "a measured one from the Crystallography Open Database"}, "ground_state": {"method": "r²SCAN+rVV10", "program": "dft", "energy_above_hull_meV_per_atom": 149, "band_gap_eV": 3.35, "magnetic_order": "none"}, "notes_on_the_results": {"notes": ["Spin–orbit coupling doesn't change the gap in r²SCAN on this structure, and so is taken not to change HSE06's.", "The remaining notes are on the crystal's structure and ground state.", "Its volume ends 5% smaller than in the measured structure from which it began. The calculation leaves out thermal and zero-point expansion."]}, "run_times": {"this_property": ["HSE06 single point with band energies (46 atoms, 15 k-points, bands at 6 k-points): 52 s on 16 vCPUs (Intel Xeon).", "r²SCAN single point, 2 runs (46 atoms): 13 s (36 k-points) and 32 s (135 k-points) on 16 vCPUs (Intel Xeon).", "r²SCAN single point with band energies, 2 runs (46 atoms, 36 k-points): 24 s (bands at 35 k-points) and 44 s (bands at 84 k-points) on 16 vCPUs (Intel Xeon).", "r²SCAN+SOC single point with band energies (46 atoms, 36 k-points, with a search for the band edges over many further k-points): 2.1 min on 16 vCPUs (Intel Xeon).", "Together these used 78 vCPU-minutes.", "Of these, the runs added for a study of the band edges with spin–orbit coupling (methods run: r²SCAN, r²SCAN+SOC) used 64 vCPU-minutes.", "A calculation may also rest on runs that weren't added for it."]}}